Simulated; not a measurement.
{"material": "amorphous Ge₃₁As₁₉Se₅₀", "family": "selector and phase-change alloys", "design": {"base": "Se", "second": "As", "second_percent": 19, "third": "Ge", "third_percent": 31, "fourth": null, "fourth_percent": 0}, "nominal_atomic_percent": {"As": 19.0, "Ge": 31.0, "Se": 50.0}, "method": "One cell of this glass, which learned potentials quenched from the melt and DFT then relaxed. One cell's values scatter about the glass's. The melts were cooled under a load, which was chosen to bring six trial glasses near their measured densities. So fast a quench leaves more disorder than a real glass has, and the composition may really crystallise or unmix. VASP then calculated the cells in r²SCAN+rVV10 at one k-point, without spin. A cell counts as relaxed if no force is over 0.15 eV/Å. A learned potential proposes how the ions follow a strain or a field, and directions in which it slides are pinned. That can leave one cell's modulus a fifth too high. The moduli are Voigt's averages, an upper bound. Neighbours are counted within 0.4 Å of the sum of their covalent radii but not across four-membered rings, and their means are over the atoms. The mean bond length averages each kind of bond's median. The formation energy is from the elements' crystals and molecules, whose runs had their own cutoff and k-meshes, with no correction. The electrons' responses are plain r²SCAN's. The spectrum is of independent electrons on a finer mesh, with the empty bands raised by HSE06's shift. Tauc's line is fitted where α is 100,000 to 400,000 per cm. The index is at 1550 nm, from that spectrum alone. The index leaves out the defects' absorption, below the Tauc gap or under 0.25 eV in r²SCAN. A nearly gapless cell's index can be a fifth from the others'.", "check_against_measurements": {"summary": "Against measurements on chalcogenide films and glasses, this method's mean error, and its root-mean-square error in a change, were: density 3% low and 4% (32 cases, and 1 with no value); Young's modulus 14% low and 20% (32 cases); index 7% high and 11% (18 cases); dielectric constant κ 4% high and 24% (8 cases, and 2 with no value); Tauc gap 22% low and 29% (27 cases). Over amorphous materials of all sorts, they were 1% high and 2% for 50 bond lengths, and 1% high and 13% for 53 coordination numbers. Between like materials the Tauc gap did no better than predicting no change. There were too few cases to judge dielectric constant κ. No formation energy or thermal conductivity was compared.", "properties": {"density": {"bar": "met", "least_change_taken_as_resolved": "10%"}, "Young's modulus": {"bar": "missed, with an error in a change of 20%, against a bar of 13% and 44% for predicting no change", "least_change_taken_as_resolved": "22%"}, "refractive index": {"bar": "missed, with an error in a change of 11%, against a bar of 3.5% and 22% for predicting no change", "least_change_taken_as_resolved": "13%"}, "mean bond length": {"bar": "missed, with an error in a change of 2.7% among films, against a bar of 2% and 22% for predicting no change", "least_change_taken_as_resolved": "4%"}, "mean coordination number": {"bar": "missed, with an error in a change of 13% (15% among films), against a bar of 10% and 69% for predicting no change", "least_change_taken_as_resolved": "17%"}}, "failed": {"Tauc gap, between like materials": "an error in a change of 29%, against a bar of 9% and 24% for predicting no change"}}, "atoms_in_the_cell": {"As": 20, "Ge": 32, "Se": 52}, "density_g_per_cm3": 4.418, "youngs_modulus_gpa": 20.817, "mean_coordination": 2.788, "mean_bond_length_angstrom": 2.419, "formation_energy_ev_per_atom": -0.111, "static_dielectric_constant": 10.746, "refractive_index": 2.921, "tauc_gap_ev": 1.244, "bulk_modulus_gpa": 17.125, "shear_modulus_gpa": 8.023, "electronic_dielectric_constant": 7.949, "hse06_gap_between_levels_at_gamma_ev": 1.173, "failures": [], "structure_from_the_learned_potential": {"cubic_cell_side_angstrom": 14.381, "positions_angstrom": {"As": [[9.787, 5.29, 1.797], [6.251, 12.625, 11.419], [13.681, 11.438, 9.852], [4.286, 11.624, 6.116], [13.352, 10.616, 4.061], [6.977, 2.914, 4.941], [5.369, 8.42, 5.52], [4.664, 6.748, 1.847], [8.89, 0.436, 2.691], [10.638, 11.94, 5.632], [7.05, 10.563, 12.605], [10.915, 10.155, 3.892], [4.577, 3.366, 0.103], [12.68, 12.045, 12.235], [13.117, 12.447, 5.71], [10.573, 5.942, 12.789], [14.151, 12.065, 2.186], [1.304, 13.288, 3.786], [3.731, 9.424, 7.129], [13.031, 6.173, 12.645]], "Ge": [[0.891, 9.368, 5.118], [2.491, 2.279, 13.634], [8.344, 6.627, 3.308], [1.376, 5.111, 0.508], [0.015, 10.312, 12.747], [10.591, 3.592, 11.845], [10.98, 5.079, 5.105], [13.013, 10.76, 7.482], [6.3, 8.298, 0.812], [12.047, 6.341, 2.029], [1.541, 13.26, 11.939], [9.173, 11.866, 13.051], [7.662, 0.628, 7.496], [6.44, 7.017, 11.272], [6.823, 0.62, 4.061], [2.484, 0.883, 7.813], [13.925, 8.175, 13.895], [9.899, 6.152, 10.414], [3.756, 8.195, 3.613], [9.27, 1.684, 13.065], [0.925, 4.744, 8.469], [10.668, 11.74, 2.025], [5.146, 2.748, 6.58], [3.908, 4.966, 9.261], [14.059, 2.776, 5.941], [6.221, 1.617, 14.019], [2.474, 11.221, 4.48], [4.853, 0.296, 2.522], [1.494, 3.222, 2.733], [8.084, 12.128, 9.814], [5.23, 10.048, 8.998], [12.831, 4.522, 9.021]], "Se": [[1.621, 4.214, 12.621], [7.36, 10.639, 8.107], [11.829, 6.678, 9.082], [10.308, 3.591, 3.352], [8.261, 2.204, 0.956], [8.761, 2.421, 6.411], [6.219, 5.499, 3.155], [12.657, 2.942, 10.791], [14.235, 8.739, 7.152], [10.696, 10.303, 7.442], [13.687, 2.21, 3.745], [12.845, 6.25, 4.257], [7.215, 1.645, 11.88], [1.612, 7.317, 4.203], [9.229, 14.055, 8.962], [9.119, 3.964, 10.016], [4.786, 8.661, 10.957], [3.209, 10.193, 2.484], [3.252, 1.728, 5.609], [1.748, 7.469, 14.32], [5.607, 10.469, 0.122], [2.156, 6.594, 9.324], [8.426, 12.592, 2.048], [12.733, 8.543, 1.553], [11.838, 3.547, 6.91], [0.12, 9.338, 10.544], [3.161, 0.602, 12.014], [2.132, 11.33, 13.182], [4.91, 5.074, 7.121], [7.389, 6.958, 13.503], [13.826, 14.037, 12.718], [12.253, 13.529, 2.333], [14.374, 1.07, 7.511], [9.907, 11.072, 10.883], [2.384, 3.04, 9.406], [5.754, 1.545, 8.57], [8.183, 7.639, 9.764], [1.04, 4.705, 6.134], [9.121, 6.514, 5.593], [5.691, 13.871, 0.422], [2.943, 13.379, 2.026], [7.14, 13.432, 5.799], [5.41, 4.848, 11.092], [13.176, 4.885, 0.34], [4.447, 2.677, 2.371], [10.711, 10.541, 14.325], [1.172, 12.858, 9.557], [4.437, 12.054, 10.008], [10.354, 14.025, 13.333], [8.043, 8.802, 2.423], [0.939, 1.654, 0.935], [6.01, 10.622, 4.769]]}}, "structure_relaxed_by_dft": {"cubic_cell_side_angstrom": 14.391, "positions_angstrom": {"As": [[9.992, 5.296, 1.481], [6.313, 12.484, 11.502], [13.913, 11.622, 9.688], [4.258, 11.584, 6.124], [13.119, 10.545, 4.388], [6.977, 2.846, 4.883], [5.372, 8.441, 5.401], [4.663, 6.805, 1.737], [8.725, 0.277, 2.742], [10.092, 11.08, 5.734], [7.173, 10.38, 12.521], [10.866, 9.86, 3.705], [4.604, 3.392, 0.353], [12.835, 12.145, 11.954], [12.435, 11.917, 6.268], [10.9, 6.705, 12.849], [14.029, 12.009, 2.586], [1.031, 13.205, 4.321], [3.755, 9.349, 7.116], [13.327, 6.679, 12.53]], "Ge": [[0.762, 9.2, 5.213], [2.548, 2.606, 13.605], [8.409, 6.407, 3.072], [1.783, 5.545, 0.427], [0.24, 10.643, 12.728], [10.959, 4.009, 12.528], [11.144, 4.877, 4.797], [12.324, 9.987, 7.941], [6.404, 8.203, 0.708], [12.226, 6.481, 1.819], [1.526, 13.664, 12.042], [9.281, 11.668, 12.962], [7.66, 0.618, 7.513], [6.529, 6.938, 11.19], [6.678, 0.517, 4.126], [2.498, 0.976, 7.892], [14.247, 8.537, 13.921], [10.027, 6.305, 10.603], [3.727, 8.29, 3.502], [9.152, 1.657, 13.07], [0.935, 4.923, 8.331], [10.608, 11.624, 1.958], [5.177, 2.766, 6.559], [3.96, 5.023, 9.197], [14.137, 2.765, 5.938], [6.045, 1.464, 14.255], [2.305, 11.093, 4.646], [4.55, 0.346, 2.808], [1.314, 3.35, 2.61], [8.095, 12.064, 9.816], [5.236, 9.989, 9.008], [12.897, 4.669, 8.997]], "Se": [[1.949, 4.624, 12.543], [7.307, 10.677, 8.069], [11.771, 6.723, 8.978], [10.677, 3.506, 2.891], [8.062, 2.02, 1.124], [8.762, 2.372, 6.366], [6.192, 5.458, 3.028], [12.702, 3.274, 10.812], [14.353, 8.626, 7.33], [10.333, 8.963, 6.81], [13.98, 1.906, 3.784], [12.929, 6.241, 4.086], [6.871, 1.472, 12.085], [1.627, 7.287, 4.057], [9.194, 14.041, 9.011], [9.098, 4.175, 10.892], [4.811, 8.537, 10.927], [3.098, 10.365, 2.521], [3.281, 1.729, 5.607], [2.117, 7.888, 14.154], [5.703, 10.352, 0.028], [2.281, 6.717, 9.205], [8.335, 12.476, 1.926], [13.08, 8.7, 1.607], [11.9, 3.539, 6.72], [0.542, 9.624, 10.582], [3.211, 0.938, 12.017], [2.165, 11.84, 13.436], [4.928, 5.1, 7.025], [7.435, 6.773, 13.451], [13.693, 14.243, 12.585], [12.123, 13.451, 2.324], [0.021, 1.171, 7.627], [9.973, 10.958, 10.742], [2.348, 3.2, 9.355], [5.763, 1.592, 8.562], [8.252, 7.637, 9.719], [1.093, 4.715, 5.988], [9.116, 6.021, 5.324], [5.223, 13.818, 0.692], [2.483, 13.641, 2.449], [7.091, 13.381, 5.876], [5.558, 4.755, 10.924], [13.562, 5.231, 0.118], [4.115, 2.759, 2.611], [10.751, 10.362, 14.309], [1.412, 13.133, 9.719], [4.44, 11.943, 10.137], [10.167, 13.892, 13.195], [8.099, 8.658, 2.372], [0.825, 1.924, 0.664], [5.98, 10.667, 4.696]]}}, "run_times": ["melt and quench on a learned NEP in LAMMPS, and an anneal on PET-MAD-S 1.6, 6 runs (96 to 104 atoms): 944 to 1,083 s each on 4 vCPUs (AMD EPYC).", "r²SCAN+rVV10 relaxation in VASP, 6 runs (96 to 104 atoms): 519 to 1,645 s each on 16 vCPUs (AMD EPYC, Intel Xeon).", "r²SCAN response to a field in VASP, 4 runs (96 to 104 atoms): 1,983 to 3,139 s each on 16 vCPUs (AMD EPYC).", "r²SCAN+rVV10 force constants in VASP, 4 runs (96 to 104 atoms): 360 to 1,932 s each on 16 vCPUs (AMD EPYC, Intel Xeon).", "r²SCAN+rVV10 elastic constants in VASP, 6 runs (96 to 104 atoms): 647 to 1,002 s each on 16 vCPUs (AMD EPYC, Intel Xeon).", "HSE06 levels in VASP, 4 runs (96 to 104 atoms): 138 to 242 s each on 16 vCPUs (AMD EPYC, Intel Xeon).", "r²SCAN optical spectrum in VASP, 4 runs (96 to 104 atoms): 487 to 743 s each on 16 vCPUs (AMD EPYC, Intel Xeon)."]}